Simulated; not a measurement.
{"formula": "Ba5Os3O15Cl", "space_group": "P6_3cm", "property": "band gap", "method": {"name": "HSE06, without phonons or spin–orbit coupling", "program": "dft", "known_error": "In our one test on a magnet of a 4d or 5d metal HSE06's gap was about 2 eV wider than the measured one, and in 44 magnetic insulators of 3d metals it missed by 0.7 eV on average."}, "notes": ["The least direct gap is taken within one spin.", "Spin–orbit coupling, which is left out, may change this gap.", "An atomic sphere holds only a third to three quarters of a 4d or 5d ion's spin.", "The remaining notes are on the crystal's structure and ground state.", "The magnetic orders were compared without spin–orbit coupling, which is strong on Os, and can change which is lowest.", "r²SCAN can choose the wrong magnetic order, or give one to a crystal that really has none."], "caution": "The crystal's structure or ground state is in some doubt; see the notes after the results.", "values": {"band_gap_eV": 2.3, "gap_type": "between opposite spins", "valence_top_at": "M", "conduction_bottom_at": "Γ", "least_direct_gap_eV": 2.41, "least_direct_gap_at": "M", "band_gap_with_spin_orbit_eV": null, "sizes_of_the_largest_moments_within_atomic_spheres_μB": {"Os": 0.36}}, "structure": {"cell": {"a": 10.954, "c": 7.853}, "sites": [["Ba", "4b", "1/3", "2/3", 0], ["Ba", "6c", 0.2639, 0, 0.2337], ["Os", "6c", 0.3886, 0, 0.7866], ["Cl", "2a", 0, 0, 0.4538], ["O", "6c", 0.2947, 0, 0.6109], ["O", "12d", 0.13, 0.5527, 0.2555], ["O", "12d", 0.1312, 0.3889, 0.9332]], "relaxed_in": "r²SCAN", "starting_structure": "a calculated one from the Materials Project"}, "ground_state": {"method": "r²SCAN", "program": "dft", "energy_above_hull_meV_per_atom": 0, "band_gap_eV": 1.08, "band_gap_with_spin_orbit_eV": 0.97, "magnetic_order": "ferromagnetic", "kind_of_order_is_decided_in_this_method": false}, "notes_on_the_results": {"notes": ["The valence top is in the majority spin, and the conduction bottom in the other.", "HSE06 with spin–orbit coupling isn't set up here for magnets. The change that the coupling makes in r²SCAN would leave a gap of 2.19 eV, but what it does to this partly filled shell there needn't hold in HSE06.", "The remaining notes are on the crystal's structure and ground state.", "The magnetic order is undecided, since the lowest states are too close to rank with confidence.", "The ground state's band edges weren't searched for again with spin–orbit coupling, so its gap with that may be too wide."]}, "run_times": {"this_property": ["HSE06 single point with band energies (48 atoms, 12 k-points, bands at 4 k-points, spin-polarised): 2.0 min on 32 vCPUs (AMD EPYC)."]}}